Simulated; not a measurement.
{"formula": "BiMg2ScO6", "space_group": "R3", "property": "Seebeck coefficient against doping and temperature", "of": {"carriers": "holes"}, "method": {"name": "Boltzmann equation at a constant relaxation time, on r²SCAN's bands with spin–orbit coupling", "program": "The DFT code and BoltzTraP2 26.3.1", "known_error": "In our only tests with gaps over 1 eV in r²SCAN, on three oxides and TiCoSb, whose gaps reach 2.2 eV, it fell short of all 14 measured coefficients, typically by a third."}, "notes": ["BoltzTraP2 interpolated the bands from 142 k-points that symmetry leaves distinct, and misses further points near the edges by about 3 meV.", "Each mass is that of one parabolic band with as many holes and the same conductivity or Seebeck coefficient.", "The values without an axis are for grains of all orientations side by side.", "While one sign of carrier conducts, the coefficient depends on how the relaxation time changes with energy, and not on its length. The second set of values has scattering in proportion to the density of states, which in doped crystals missed measurements by more, nearly always falling short, and sometimes had the wrong sign.", "Doping only moves the Fermi level in the static crystal's bands, which is crude at 10²¹ per cm³. Phonon drag and polarons are left out, and whether the crystal can be so doped or so heated isn't calculated.", "The remaining notes are on the crystal's structure and ground state.", "The gap in r²SCAN is typically 20 to 30% too narrow, by our tests."], "caution": "Some of these results are doubtful; see the notes after them.", "values": {"net_doping_per_cm3": [1e+18, 1e+19, 1e+20, 1e+21], "seebeck_coefficient_microvolt_per_K": {"300 K": [792, 594, 396, 204], "600 K": [872, 673, 475, 279], "900 K": [908, 710, 511, 313]}, "seebeck_coefficient_with_scattering_by_density_of_states_microvolt_per_K": {"300 K": [730, 531, 334, 148], "600 K": [834, 636, 438, 245], "900 K": [888, 690, 492, 296]}, "seebeck_coefficient_by_axis_microvolt_per_K": {"a": {"300 K": [793, 594, 397, 204], "600 K": [867, 668, 470, 273], "900 K": [903, 704, 506, 308]}, "c": {"300 K": [791, 593, 395, 204], "600 K": [878, 680, 482, 286], "900 K": [914, 716, 517, 319]}}, "conductivity_over_relaxation_time_1e18_per_ohm_m_s": {"300 K": [0.006, 0.06, 0.6, 5.4], "600 K": [0.0038, 0.038, 0.38, 3.6], "900 K": [0.0029, 0.029, 0.29, 2.8]}, "conductivity_over_relaxation_time_by_axis_1e18_per_ohm_m_s": {"a": {"300 K": [0.0052, 0.051, 0.51, 4.6], "600 K": [0.0032, 0.032, 0.32, 3.0], "900 K": [0.0024, 0.024, 0.24, 2.3]}, "c": {"300 K": [0.0078, 0.078, 0.77, 7.0], "600 K": [0.005, 0.05, 0.5, 4.8], "900 K": [0.004, 0.04, 0.4, 3.9]}}, "fermi_level_below_the_valence_band_top_eV": {"300 K": [-0.18, -0.12, -0.06, 0.0], "600 K": [-0.42, -0.3, -0.19, -0.06], "900 K": [-0.68, -0.5, -0.32, -0.14]}, "conductivity_mass_in_electron_masses": {"300 K": [4.7, 4.7, 4.7, 5.2], "600 K": [7.4, 7.4, 7.5, 7.8], "900 K": [9.6, 9.6, 9.7, 9.9]}, "seebeck_mass_in_electron_masses": {"300 K": [10, 10, 10, 10], "600 K": [9.4, 9.4, 9.4, 9.2], "900 K": [8.2, 8.2, 8.2, 8.1]}, "highest_power_factor_over_relaxation_time_1e10_W_per_m_K2_s": {"300 K": 23, "600 K": 28, "900 K": 28}, "doping_at_that_power_factor_per_cm3": {"300 K": 1e+21, "600 K": 1e+21, "900 K": 1e+21}, "seebeck_coefficient_at_that_power_factor_microvolt_per_K": {"300 K": 204, "600 K": 279, "900 K": 313}, "gap_of_these_bands_eV": 2.6}, "structure": {"cell": {"a": 5.294, "c": 14.24}, "sites": [["Bi", "3a", 0, 0, 0], ["Mg", "3a", 0, 0, 0.2075], ["Mg", "3a", 0, 0, 0.7069], ["Sc", "3a", 0, 0, 0.4955], ["O", "9b", 0.034, 0.6692, 0.7683], ["O", "9b", 0.0336, 0.3659, 0.2687]], "relaxed_in": "r²SCAN", "starting_structure": "a calculated one from the Alexandria database"}, "ground_state": {"method": "r²SCAN", "program": "dft", "energy_above_hull_meV_per_atom": 5, "magnetic_order": "none"}, "notes_on_the_results": {"notes": ["The bands have a gap of 2.60 eV, against a gap of 2.58 eV without spin–orbit coupling.", "Within 0.3 eV of their top, the valence bands have maxima at a point near k = (0.12, 0.21, 0.01) (6 valleys), at the zone-boundary point k = (0, 0, 1.5) (one valley, 0.08 eV lower), at Γ (one valley, in one spin–orbit branch, 0.09 eV lower), at Γ (one valley, 0.14 eV lower) and further off at other points. Here k is in the reciprocal axes of the conventional cell. Valleys with a barrier of under 15 meV between them count as one. Where the coupling parts the spins, a valley that is named for a point may lie beside it.", "The highest power factor is sought among the dopings of 10¹⁷ to 10²¹ per cm³ that give the coefficient the carriers' own sign, and leave the Fermi level within 0.5 eV of the gap. At 300, 600 and 900 K it is still rising at one of those limits."]}, "run_times": {"this_property": ["r²SCAN+SOC single point with band energies, 2 runs (10 atoms, 98 k-points): 14 s (bands at 60 k-points) and 18 s (bands at 115 k-points) on 16 vCPUs.", "r²SCAN+SOC single point with band energies (10 atoms, 98 k-points, bands at 3 k-points): 21 s on 4 vCPUs (Intel Xeon).", "BoltzTraP2, band interpolation and Boltzmann transport (10 atoms, 20 bands, 142 irreducible k-points): 16 s on 4 vCPUs (AMD EPYC).", "BoltzTraP2, band interpolation and search for valleys (10 atoms, 20 bands, 142 irreducible k-points): 5 s on 4 vCPUs (AMD EPYC).", "Together these used 11 vCPU-minutes."]}}